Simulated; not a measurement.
{"property": "capture of carriers at a defect's level", "host": "cuprite Cu₂O", "formula": "Cu2O", "space_group": "Pn-3m", "defect": "Mg on a site of Cu", "symbol": "Mg_Cu", "level": "(0/-1)", "method": "Every value is calculated by DFT, and not measured, in our plane-wave PAW DFT code. Each is under its method's name: the screened hybrid HSE06; DD-r²SCAN, which is r²SCAN with a share of 1/ε∞ = 0.156 of unscreened exact exchange; the middle-range hybrid HISS; or plain r²SCAN, whose gap is too narrow. The cell has 120 sites, on r²SCAN's lattice, with one mean-value k-point and smooth cutoffs centred on 510 eV (HSE06 and HISS) and 540 eV (DD-r²SCAN and r²SCAN). Each charge's start came from a search of many sites, shapes and spins in r²SCAN and HSE06, on an earlier build. HSE06 relaxed those starts. To find two states that a downhill path joins, one charge's structure is then given the other charge and relaxed. Each method relaxed both states at those spins, and followed each along the line through the minima, with closed shells kept unpolarised. Lower electronic states were searched for at both minima's structures, and not at the other points. The points take a looser SCF tolerance than the default, which moved a test's energy by under 0.2 meV. Where the carrier leaves its orbital on the defect, the difference of the two curves is extended as a straight line. Levels have Kumagai and Oba's correction (Phys. Rev. B 89, 195205), and count from that method's own band edges. The ions beyond the cell are added, as a second vibration that a point charge displaces, to the relaxation energies, Huang–Rhys factors, light, barriers and cross-sections. Cross-sections follow Alkauskas, Yan and Van de Walle (Phys. Rev. B 90, 075202), on each method's anharmonic curves. All take HSE06's electron–phonon coupling with the bands within 26 meV of the edge, uncorrected for the cell's charge, and a point charge's Sommerfeld factor at HSE06's harmonic mean mass. That analysis is by our own code. There is no spin–orbit coupling, dispersion term, vibrational entropy or narrowing of the gap by vibrations.", "lab_check": {"result": "This kind missed most of the marks that were set before it was compared with measurements. Only its levels passed. The figures are HSE06's, mostly for Si, Ge and GaN, and no gate oxide or silicon nitride was checked.", "levels": "Passed in HSE06 and DD-r²SCAN, and missed in the other two. 55 of 57 were found, and missed by 0.13 eV on average (10% of the gap), and by up to 0.67. DD-r²SCAN's missed by 0.13, HISS's by 0.18 and r²SCAN's by 0.28. Differences within a host missed by 0.14 eV, which is 90% of their mean size, though those over 0.2 eV had the right sign in 93% of pairs. The only three in oxides (Ga₂O₃ and ZnO) were all about 0.4 eV too shallow (34 to 71% of their depth). HSE06's gaps of GaN and AlN are 8% too narrow, and the other hybrids' 5 to 16% too wide. Oxides' gaps may be further off.", "relaxation_energies": "Missed. 20 were too large by 0.17 eV on average (53% of the measured mean), as an offset and not a factor, and the other hybrids' were larger still. In GaN about 0.07 eV of that comes from how the measured ones are defined. Changes within a host were good to 28%, and those over 0.1 eV had the right sign in 96% of pairs. Ten phonon energies were 37% too low, largely as they leave out the ions beyond the cell.", "light": "Missed. All 16 energies were too low, by 0.45 eV on average (17%; DD-r²SCAN's missed by 12% and HISS's by 11%) and by up to 1.3 in ZnO, though changes over 0.2 eV within a host all had the right sign. Ten widths in GaN were within 11% on average, but their order was unreliable.", "cross_sections": "Missed badly. 30 of 44 got a value. The 16 that release under three times their relaxation energy were off by a median factor of 10, and by up to 10⁵. The other 14 were off by a median factor of about 6,000, and by up to 10¹⁰ or more, nearly all too low, as were all 7 at attractive centres.", "barriers": "Missed. The cross-sections' own had a value for only 11, which missed by 0.02 eV on average, or as much as their size. Of the 16 classical barriers on the curves, 8 were under 0.1 eV, and the rest were 0.12 to 2.3 eV. So a high barrier or a small cross-section here doesn't show that the real capture is slow."}, "known_error": "A random sample, of 69 levels of 25 defects, was repeated in HSE06 in a cell about twice as large, at one k-point. In gaps over 2 eV the levels moved by 0.3% of the gap on average, the relaxation energies by 1.5% of their mean and the barriers by 5% of theirs. In narrower gaps those were 1.3%, 7% and 27%, the last mostly in a few cases. Cross-sections typically moved under twofold, but at worst by over 10⁵ (in Ge). By the later, fuller set of those repeats, about one in nine distances between the minima, and one in seven Huang–Rhys factors, moved by 10% or more. Searching 26 crossings in all coordinates changed their barriers by about 20% of their mean, and lowered 5 by over 0.1 eV. In a small cell, VASP's HSE06 repeated 172 sums of the two relaxation energies to 0.3% of their mean in the wider gaps, and to 0.5% in the narrower. In one more it ended in another electronic state, and was 55% higher. A barrier that rests on an extended curve is rough. Searching 61 defects again, with three times the random moves, found a lower state at 7 of their 183 stable charges (4%).", "definitions": "Q is the mass-weighted distance along the straight line from the higher charge's minimum (x = 0) to the lower's (x = 1). A charge's relaxation energy is its energy at the other's structure above its own minimum. Its phonon energy is from the cell's curvature along Q about that minimum, and its Huang–Rhys factor counts the phonons in its relaxation. A barrier on the curves is the least classical energy at which the two states meet, with the carrier at its band's edge. Tunnelling or a crossing off the line can make a real activation energy far lower, and a repulsive centre's field adds to it. Marcus's is (released − λ)²/4λ, for the mean relaxation energy λ, where the two are within twofold. A capture is inverted if it releases more than the final charge's relaxation energy. Light's energies are vertical ones, between the level and that band's edge. They're given where they lie in the gap and both charges keep the carrier on the defect, and don't show that it glows. A width is at half height, for a Gaussian. It takes one vibration along the line for all those in the cell, and so is narrower than they would give wherever soft and stiff ones both take part. A cross-section is for direct capture by many phonons alone, into one final structure, and is the coefficient over √(3kT/m), with the density-of-states mass. It leaves out capture through excited or hydrogen-like states, other vibrations, Auger capture and light, so a real one can be far larger. The carrier is taken to be in its band, though many oxides trap holes by themselves. A host's atom between the sites, with an empty site beside it, has sometimes just swung aside by about 1 Å, with its bonds whole. A small v is a vacancy.", "notes_with_values_in_HSE06_unless_they_name_another_method": ["Some of these results are doubtful; see the notes after them."], "band_gap_eV": {"HSE06": 2.03, "DD-r²SCAN": 2.14, "HISS": 2.86, "r²SCAN": 0.79}, "level_above_valence_band_eV": {"HSE06": 2.12, "DD-r²SCAN": 2.1, "HISS": 2.33}, "distance_between_the_minima_u½Å": {"HSE06": 2.0, "DD-r²SCAN": 1.73, "HISS": 11.98}, "longest_move_of_an_atom_Å": {"HSE06": 0.1, "DD-r²SCAN": 0.08, "HISS": 0.75}, "part_of_each_relaxation_energy_from_ions_beyond_the_cell_eV": 0.03, "states": [{"charge": 0, "net_spin_μB": 1, "structure_in_HSE06": "One Mg lies between the sites, with 4 O at 1.96 to 2.11 Å. A 2-fold site of Cu is empty, 1.17 Å from the Mg. Of the host's other atoms, these have drawn together: Cu–Cu from 3.00 to 2.50 Å, Cu–Cu from 3.00 to 2.50 Å and Cu–Cu from 3.00 to 2.37 Å.", "relaxation_energy_eV": {"HSE06": 0.09, "DD-r²SCAN": 0.07, "HISS": 0.31}, "phonon_energy_meV": {"HSE06": 10, "DD-r²SCAN": 10, "HISS": 18}, "Huang_Rhys_factor": {"HSE06": 5.6, "DD-r²SCAN": 4.2, "HISS": 15.0}}, {"charge": -1, "net_spin_μB": 0, "structure_in_HSE06": "One Mg lies between the sites, with 4 O at 1.96 to 2.10 Å. A 2-fold site of Cu is empty, 1.17 Å from the Mg. Of the host's other atoms, these have drawn together: Cu–Cu from 3.00 to 2.48 Å, Cu–Cu from 3.00 to 2.47 Å and Cu–Cu from 3.00 to 2.40 Å.", "relaxation_is_a_rough_one_from_an_extended_curve_in": "HISS", "relaxation_energy_eV": {"HSE06": 0.06, "DD-r²SCAN": 0.06, "HISS": 0.7}, "phonon_energy_meV": {"HSE06": 8, "DD-r²SCAN": 8, "HISS": 11}, "Huang_Rhys_factor": {"HSE06": 4.1, "DD-r²SCAN": 3.3, "HISS": 64.0}}], "electron_capture": {"reaction": "Mg_Cu(0) + e⁻ → Mg_Cu(-1)", "centre": "neutral", "energy_released_eV": {"HSE06": -0.09, "DD-r²SCAN": 0.05, "HISS": 0.52}, "barrier_on_the_curves_eV": {"HSE06": 0.09, "DD-r²SCAN": 0.0, "HISS": 0.09}, "Marcus's_barrier_eV": {"HSE06": 0.09, "DD-r²SCAN": 0.0}, "absorbed_light_that_frees_the_carrier_eV": {"DD-r²SCAN": 0.12, "HISS": 0.83}, "no_cross_section": "No usable electron–phonon coupling was obtained."}, "hole_capture": {"reaction": "Mg_Cu(-1) + h⁺ → Mg_Cu(0)", "centre": "attractive", "energy_released_eV": {"HSE06": 2.12, "DD-r²SCAN": 2.1, "HISS": 2.33}, "barrier_rests_on_an_extended_curve_in": "HSE06 and DD-r²SCAN", "barrier_on_the_curves_eV": {"HSE06": "over 2.5", "DD-r²SCAN": "over 2.5", "HISS": "over 2.5"}, "Marcus's_barrier_eV": {"HSE06": "over 2.5", "DD-r²SCAN": "over 2.5"}, "emitted_light_eV": {"DD-r²SCAN": 2.02, "HISS": 2.03}, "its_width_at_0_K_eV": {"DD-r²SCAN": 0.13, "HISS": 0.15}, "doubts_on_the_cross_section": "In HSE06 the capture releases over three times its relaxation energy, where one vibration gives far too little, and other routes usually take over. An attractive centre often captures much faster through its hydrogen-like states.", "direct_multiphonon_cross_section_at_300_K_cm²": {"HSE06": "under 1e-24", "DD-r²SCAN": "under 1e-24"}, "in_HSE06": {"coupling_eV_per_u½Å": 0.0029, "coupling_taken_at": "Mg_Cu(-1)", "Sommerfeld_factor_at_300_K": 16.0}}, "agreement_between_methods": {"the_level_lies": {"outside the gap": "HSE06", "in the gap's upper half": "DD-r²SCAN and HISS"}, "the_lower_barrier_on_the_curves_is": {"the electron's": "HSE06, DD-r²SCAN and HISS"}, "the_electron's_capture_is": {"not inverted": "HSE06, DD-r²SCAN and HISS"}, "the_hole's_capture_is": {"inverted": "HSE06, DD-r²SCAN and HISS"}, "range_of_λ_among_the_hybrids_as_percent_of_its_mean": 205}, "atoms_in_HSE06": {"orbital_that_takes_the_carrier": "By Löwdin's projections at x = 0.5 and one k-point, which can make like atoms differ, it has 15% on Cu1 (mostly s) and 9% on Cu4 (mostly d), and 22% on the half of the atoms that is furthest from the defect.", "bonds_and_near_distances_that_change_most_Å_from_0_to_-1": ["Cu3–Cu1 2.605 → 2.556", "O4–Cu1 2.087 → 2.136", "Cu4–Cu1 2.371 → 2.404", "O3–Cu1 2.053 → 2.083", "Cu2–O4 1.963 → 1.991", "Cu3–O5 1.873 → 1.898"], "columns": "atom | place at x = 0, in Å from the defect's middle | move to x = 1, in Å | moments at x = 0 and 1, in μB | Bader charges likewise", "nearest_atoms": ["Mg1 | -0.41 0.00 0.41 | 0.00 -0.02 0.00 | 0.01 0.00 | 1.73 1.73", "O1 | 1.25 -1.01 0.60 | 0.02 -0.01 -0.01 | 0.00 0.00 | -1.28 -1.29", "O2 | -0.61 1.05 -1.23 | 0.00 0.01 0.01 | 0.00 0.00 | -1.28 -1.28", "O3 | -2.25 -1.00 0.49 | 0.04 -0.06 -0.05 | 0.03 0.00 | -1.27 -1.27", "O4 | -0.54 0.97 2.27 | 0.02 -0.01 -0.02 | 0.03 0.00 | -1.26 -1.27", "Cu1 | -2.42 0.06 2.24 | -0.04 0.03 -0.08 | 0.11 0.00 | 0.27 0.15", "Cu2 | -1.60 2.02 3.55 | -0.06 -0.04 -0.02 | 0.07 0.00 | 0.54 0.50", "Cu3 | -3.92 2.15 1.79 | -0.01 0.01 0.01 | 0.09 0.00 | 0.56 0.53", "Cu4 | -4.01 0.08 4.00 | -0.01 0.03 -0.01 | 0.18 0.00 | 0.57 0.53", "O5 | -5.08 1.17 2.89 | -0.07 0.06 0.03 | 0.05 0.00 | -1.15 -1.14"]}, "curves_in_HSE06": {"columns": "x | Q in u½Å | the cell's energy in eV above its own minimum, of Mg_Cu(0) | of Mg_Cu(-1). Brackets mark a point that the curve leaves out, as one charge's electrons are changing their state there or before it, and a dash one that wasn't obtained.", "points": ["-7.30 | -14.59 | 2.630 | (2.658)", "-5.58 | -11.15 | 1.444 | (1.504)", "-3.71 | -7.41 | 0.604 | (0.683)", "-1.66 | -3.31 | 0.123 | (0.200)", "0.00 | 0.00 | 0.000 | 0.030", "0.25 | 0.50 | 0.003 | 0.017", "0.50 | 1.00 | 0.012 | 0.008", "0.75 | 1.50 | 0.029 | 0.002", "1.00 | 2.00 | 0.052 | 0.000", "3.08 | 6.16 | 0.553 | 0.186", "4.58 | 9.14 | 1.328 | 0.664", "5.88 | 11.75 | 2.394 | 1.453", "7.12 | 14.22 | (3.875) | 2.672"]}, "host_crystal": {"primitive_cell_Å": ["4.2470 0.0000 0.0000", "0.0000 4.2470 0.0000", "0.0000 0.0000 4.2470"], "supercell_matrix": [[-2, 1, 2], [2, -2, 1], [2, 1, 2]], "nearest_image_Å": 12.7, "means_over_directions_in_HSE06": {"optical_permittivity": 6.43, "static_permittivity": 7.32, "mean_longitudinal_optical_phonon_meV": 73}, "masses_of_one_band_and_valley_in_HSE06": {"electron": {"density_of_states": 0.86, "harmonic_mean": 0.86}, "hole": {"density_of_states": 1.9, "harmonic_mean": 0.49}}}, "notes_on_the_results": {"notes_with_values_in_HSE06_unless_they_name_another_method": ["In Mg_Cu(0), Mg has left its site.", "This Mg_Cu(-1) lies 0.26 eV above the lowest that was found at that charge, and so is metastable. The level between the two charges' lowest states is at 1.86 eV from the valence band's edge.", "In Mg_Cu(-1), Mg has left its site.", "In HSE06 the level lies outside the gap, so one of the two charges would give up its carrier to a band.", "In HISS an atom ended over 0.25 Å from its start, so the values are for another structure than HSE06's.", "In HISS an atom moves by over 0.6 Å, so one straight vibration describes the change only roughly.", "In r²SCAN a carrier spread over the cell on relaxing, so there are no values."]}, "run_times": ["HSE06 relaxation and search for lower electronic states in our DFT code, 4 runs (120 atoms): 29 to 42 s each on one H100.", "HSE06 in our DFT code: both charges' relaxations, the points of both curves, and the searches for lower electronic states (120 atoms): 220 s on one H100.", "HSE06 relaxation of the perfect supercell, and band edges in the primitive cell, in our DFT code (120 atoms): 11 s on one H100.", "HSE06 electron–phonon couplings with the band edges in our DFT code (120 atoms): 152 s on one H100.", "DD-r²SCAN in our DFT code: both charges' relaxations, the points of both curves, and the searches for lower electronic states (120 atoms): 244 s on one H100.", "DD-r²SCAN relaxation of the perfect supercell, and band edges in the primitive cell, in our DFT code (120 atoms): 13 s on one H100.", "HISS in our DFT code: both charges' relaxations, the points of both curves, and the searches for lower electronic states (120 atoms): 258 s on one H100.", "HISS relaxation of the perfect supercell, and band edges in the primitive cell, in our DFT code (120 atoms): 23 s on one H100.", "r²SCAN in our DFT code: both charges' relaxations, the points of both curves, and the searches for lower electronic states (120 atoms): 889 s on 32 vCPUs (Intel Xeon 6975P-C).", "r²SCAN relaxation of the perfect supercell, and band edges in the primitive cell, in our DFT code (120 atoms): 19 s on 32 vCPUs (AMD EPYC)."]}